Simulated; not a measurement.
{"series": "Fe on Ga's site in GaN, at each charge, as a scatterer of heat", "what_changes": "the charge", "about": "These values are gathered from the members' own records, and the series may have further members that aren't given here. A pair of members is compared in the methods that have both. The methods disagree on it if two put it in opposite orders, each by more than any stated margin, and it's otherwise too close to tell if one is within that margin. Signs are counted likewise. A percentage is null where the mean size is within the margin. Agreement between methods doesn't show that they're right.", "quantities": [{"quantity": "the thermal resistivity that 1e20 defects per cm³ add at 300 K, in m K/kW", "methods_and_checks": ["Each value is from VASP's force constants in that method, our T-matrix for one defect, and phono3py's Boltzmann equation, with our own sum over the three lowest branches. HSE06 and PBEsol take part of their force constants from r²SCAN, so the three aren't independent. Scattering by free carriers is left out, and for dopants that give them the measured added resistivity is typically four times r²SCAN's. For other impurities r²SCAN's is typically off by a factor of 1.6, either way. Both missed our pass mark of 1.5. Defects nearly always lower the conductivity, so the tally of signs says little here."], "members": [{"member": "a charge of +1", "r²SCAN": 3.38, "HSE06": 2.44, "PBEsol": 4.71}, {"member": "a charge of 0", "r²SCAN": 0.461, "HSE06": 0.386, "PBEsol": 0.58}], "agreement": {"all methods": {"on_each_member's_sign": {"agree": 2, "disagree": 0}, "on_each_pair's_order": {"agree": 1, "disagree": 0}}, "HSE06 against r²SCAN": {"on_each_member's_sign": {"agree": 2, "disagree": 0}, "on_each_pair's_order": {"agree": 1, "disagree": 0}, "mean_difference": -0.507, "mean_absolute_difference_as_percent_of_the_mean_size": 26.4, "mean_absolute_difference_in_changes_between_members_as_percent_of_their_mean_size": 29.6}, "PBEsol against r²SCAN": {"on_each_member's_sign": {"agree": 2, "disagree": 0}, "on_each_pair's_order": {"agree": 1, "disagree": 0}, "mean_difference": 0.725, "mean_absolute_difference_as_percent_of_the_mean_size": 37.7, "mean_absolute_difference_in_changes_between_members_as_percent_of_their_mean_size": 41.5}}}, {"quantity": "the fall in the conductivity, as a mean over directions, at 300 K with 1e20 defects per cm³, in per cent", "methods_and_checks": ["Each value is from VASP's force constants in that method, our T-matrix for one defect, and phono3py's Boltzmann equation, with our own sum over the three lowest branches. HSE06 and PBEsol take part of their force constants from r²SCAN, so the three aren't independent. Scattering by free carriers is left out, and for dopants that give them the measured added resistivity is typically four times r²SCAN's. For other impurities r²SCAN's is typically off by a factor of 1.6, either way. Both missed our pass mark of 1.5. Defects nearly always lower the conductivity, so the tally of signs says little here."], "members": [{"member": "a charge of +1", "r²SCAN": 44.4, "HSE06": 36.4, "PBEsol": 51.0}, {"member": "a charge of 0", "r²SCAN": 9.8, "HSE06": 8.3, "PBEsol": 11.3}], "agreement": {"margin": 1.0, "all methods": {"on_each_member's_sign": {"agree": 2, "disagree": 0}, "on_each_pair's_order": {"agree": 1, "disagree": 0}}, "HSE06 against r²SCAN": {"on_each_member's_sign": {"agree": 2, "disagree": 0}, "on_each_pair's_order": {"agree": 1, "disagree": 0}, "mean_difference": -4.75, "mean_absolute_difference_as_percent_of_the_mean_size": 17.5, "mean_absolute_difference_in_changes_between_members_as_percent_of_their_mean_size": 18.8}, "PBEsol against r²SCAN": {"on_each_member's_sign": {"agree": 2, "disagree": 0}, "on_each_pair's_order": {"agree": 1, "disagree": 0}, "mean_difference": 4.05, "mean_absolute_difference_as_percent_of_the_mean_size": 14.9, "mean_absolute_difference_in_changes_between_members_as_percent_of_their_mean_size": 14.7}}}, {"quantity": "the guest's mean stiffness against being moved alone, as a change in per cent from that of the atom that it replaces", "methods_and_checks": ["Each value is from VASP's force constants in that method, our T-matrix for one defect, and phono3py's Boltzmann equation, with our own sum over the three lowest branches. HSE06 and PBEsol take part of their force constants from r²SCAN, so the three aren't independent. Scattering by free carriers is left out, and for dopants that give them the measured added resistivity is typically four times r²SCAN's. For other impurities r²SCAN's is typically off by a factor of 1.6, either way. Both missed our pass mark of 1.5."], "members": [{"member": "a charge of +1", "r²SCAN": -1.0, "HSE06": -1.0, "PBEsol": 2.0}, {"member": "a charge of 0", "r²SCAN": -7.0, "HSE06": -4.0, "PBEsol": -10.0}], "agreement": {"margin": 2.0, "all methods": {"on_each_member's_sign": {"agree": 1, "disagree": 0, "too_close_to_tell": 1}, "on_each_pair's_order": {"agree": 1, "disagree": 0}}, "HSE06 against r²SCAN": {"on_each_member's_sign": {"agree": 1, "disagree": 0, "too_close_to_tell": 1}, "on_each_pair's_order": {"agree": 1, "disagree": 0}, "mean_difference": 1.5, "mean_absolute_difference_as_percent_of_the_mean_size": 37.5, "mean_absolute_difference_in_changes_between_members_as_percent_of_their_mean_size": 50.0}, "PBEsol against r²SCAN": {"on_each_member's_sign": {"agree": 1, "disagree": 0, "too_close_to_tell": 1}, "on_each_pair's_order": {"agree": 1, "disagree": 0}, "mean_difference": 0.0, "mean_absolute_difference_as_percent_of_the_mean_size": 75.0, "mean_absolute_difference_in_changes_between_members_as_percent_of_their_mean_size": 100.0}}}]}